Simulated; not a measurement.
{"formula": "TlAg2CuF8", "space_group": "I-4", "property": "relaxed structure and formation energy", "method": {"name": "r²SCAN", "program": "our DFT code", "known_error": "On oxides and halides in our tests, it missed measured formation enthalpies by 0.07 eV per atom and volumes by 1% on average. Its competing phases and elements may have used any of our builds. Put on one zero, their energies agreed within 0.13 meV per atom in nine of ten, but about one magnetic run in fifty ended in another state."}, "notes": ["DFT took every step of the relaxation. No distortion of lower symmetry was looked for, except any that an order of spins or orbitals brings, so the crystal may be unstable against one.", "The values with spin–orbit coupling rest on a further run, with no atom moved and the spins started along c. All the others leave it out. In our tests on six compounds, our DFT code and VASP differed by 0.01 eV per atom on average in the coupling's effect on the formation energy.", "The hull is built from a list of measured and predicted phases of these elements, in the same method. Most of those were relaxed by a learned potential and then loosely by DFT, which in a few left the potential's cell as it was.", "In our tests the cohesive energies of 22 transition metals missed by 0.4 eV per atom on average, and a compound carries its elements' errors in proportion.", "Without spin–orbit coupling, which lowers free atoms of Tl, Pb, Bi and Po, the cohesive energy is too high.", "A label such as Ag1 counts that element's sites, in the structure's order.", "The formation energy is relative to hcp Tl, fcc Ag, fcc Cu and F₂ molecules.", "Our list of phases has no other structure of this formula, so none was compared.", "r²SCAN can choose the wrong magnetic order, or give one to a crystal that really has none."], "caution": "Some of these results are doubtful; see the notes after them.", "structure": {"cell": {"a": 5.7, "c": 9.782}, "sites": [["Tl", "2a", 0, 0, 0], ["Ag", "2b", 0, 0, 0.5], ["Ag", "2c", 0, 0.5, 0.25], ["Cu", "2d", 0, 0.5, 0.75], ["F", "8g", 0.1113, 0.1991, 0.7985], ["F", "8g", 0.1765, 0.3333, 0.0506]], "relaxed_in": "r²SCAN", "before_relaxation": {"source": "a calculated one from the Alexandria database", "space_group": "I-4", "cell": {"a": 5.687, "c": 10.748}, "sites": [["Tl", "2a", 0, 0, 0], ["Ag", "2b", 0, 0, 0.5], ["Ag", "2c", 0, 0.5, 0.25], ["Cu", "2d", 0, 0.5, 0.75], ["F", "8g", 0.1432, 0.2175, 0.8108], ["F", "8g", 0.1808, 0.3177, 0.0635]]}}, "values": {"formation_energy_eV_per_atom": -1.596, "energy_above_hull_meV_per_atom": 72, "cohesive_energy_eV_per_atom": 3.16, "band_gap_eV": 0.24, "gap_is_direct": false, "least_direct_gap_eV": 0.3, "density_g_per_cm3": 6.64, "volume_Å3_per_atom": 13.24, "magnetic_order": "ferromagnetic", "kind_of_order_is_decided_in_this_method": true, "net_moment_μB_per_formula_unit": 2.0, "formation_energy_with_spin_orbit_eV_per_atom": -1.585, "band_gap_with_spin_orbit_eV": 0.21, "dimensions_of_bonding": 3, "is_polar": false, "nearest_neighbours_Å": {"Cu–F": 1.89, "Ag–F": 2.13, "Tl–F": 2.21}, "neighbours": {"Tl": "8 F (4 at 2.21 and 4 at 2.36 Å) [distorted TlF₈ triangular dodecahedron]", "Ag1": "4 F at 2.13 Å [AgF₄, with angles of 93 and 153°]", "Ag2": "8 F (4 at 2.39 and 4 at 2.53 Å)", "Cu": "4 F at 1.89 Å [CuF₄, with angles of 94 and 151°]", "F1": "1 Cu at 1.89 Å, 1 Tl at 2.36 Å and 1 Ag at 2.53 Å", "F2": "2 Ag at 2.13 and 2.39 Å and 1 Tl at 2.21 Å"}, "shortest_distances_of_other_pairs_Å": {"Tl–Ag": 3.76, "Tl–Cu": 3.76, "Ag–Ag": 3.76, "Ag–Cu": 3.76}, "lowest_mixture_of_other_formulas": [{"formula": "Ag3CuF8", "space_group": "R-3m", "share_of_atoms": 0.333, "formation_energy_eV_per_atom": -1.467, "structure_is_by_analogy": true}, {"formula": "TlAg2F5", "space_group": "Pnma", "share_of_atoms": 0.333, "formation_energy_eV_per_atom": -1.617, "structure_is_from": "Alexandria"}, {"formula": "CuF2", "space_group": "P2_1/c", "share_of_atoms": 0.167, "formation_energy_eV_per_atom": -1.833, "structure_is_from": "the Materials Project"}, {"formula": "TlF3", "space_group": "Pnma", "share_of_atoms": 0.167, "formation_energy_eV_per_atom": -2.006, "structure_is_from": "the Materials Project"}], "energy_above_that_mixture_meV_per_atom": 72}, "notes_on_the_results": {"notes": ["Through its 8 F, Tl shares edges with 4 Ag, and corners with 4 Ag and 4 Cu. Through its 4 F, Ag1 shares corners with 4 Tl and 4 Ag (Ag–F–Ag 112°). Through its 8 F, Ag2 shares edges with 4 Tl, and corners with 4 Ag and 4 Cu. Through its 4 F, Cu shares corners with 4 Tl and 4 Ag.", "Started from a learned potential's guess instead, DFT relaxes the crystal into another form, which isn't clearly lower.", "The band gap is indirect, from the zone-boundary point k = (0.5, 0, 0.5) to the zone-boundary point k = (0.5, 0.5, 0.5). Both edges of the gap belong to the minority spin. The least direct gap within one spin lies at the zone-boundary point k = (0.5, 0, 0.5). Here k is in the reciprocal axes of the conventional cell.", "Spin–orbit coupling changes the gap by at most a third, and on average narrows the direct gaps by under a third of the least one, so the bands are taken not to be inverted by it.", "Without a U, the gap in r²SCAN of a compound with moments on an open d shell can be several times too narrow."]}, "run_times": {"relaxation_and_ground_state": ["The learned potential PET-MAD, first guess at the structure, which DFT may not use (12 atoms): 16 s on 4 vCPUs (AMD EPYC).", "Our DFT code, r²SCAN single point, 25 runs (12 atoms): from 12 s (5×5×5 k-mesh, spin-polarised, light settings) to 65 s (256 k-points, spin-polarised) on 4 vCPUs (Intel Xeon), summing to 13 min.", "Our DFT code, r²SCAN single point, 14 runs (spin-polarised): from 10 s (24 atoms, 72 k-points, light settings) to 2.8 min (48 atoms, 54 k-points, light settings) on 16 vCPUs, summing to 14 min.", "Our DFT code, r²SCAN relaxation, 7 runs (12 atoms): from 5 s (4×4×4 k-mesh, spin-polarised, 2 steps) to 30 s (6×6×6 k-mesh, spin-polarised, 8 steps) on 16 vCPUs, summing to 1.9 min.", "Our DFT code, r²SCAN single point with band energies, 2 runs (12 atoms, 256 k-points, spin-polarised): 14 s (bands at 126 k-points) and 16 s (bands at 42 k-points) on 16 vCPUs.", "Our DFT code, r²SCAN single point with band energies (12 atoms, 75 k-points, bands at 16 k-points, spin-polarised): 25 s on 4 vCPUs (Intel Xeon).", "Our DFT code, r²SCAN+SOC single point with band energies, 2 runs (12 atoms, 75 k-points): 9 s (bands at 16 k-points) and 34 s (with a search for the band edges over many further k-points) on 16 vCPUs.", "Together these used 5.5 vCPU-hours."]}}